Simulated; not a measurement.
{"formula": "V2MnCo9", "space_group": "P4/mmm", "property": "relaxed structure and formation energy", "method": {"name": "r²SCAN", "program": "dft", "known_error": "On magnetic metals in our tests, it missed measured formation enthalpies by 0.08 eV per atom and volumes by 2% on average. Its competing phases and elements may have used any of our builds. Put on one zero, their energies agreed within 0.13 meV per atom in nine of ten, but about one magnetic run in fifty ended in another state."}, "notes": ["A learned potential took the relaxation's first steps, and DFT finished it. No distortion of lower symmetry was looked for, except any that an order of spins or orbitals brings, so the crystal may be unstable against one.", "The hull is built from a list of measured and predicted phases of these elements, in the same method. Most of those were relaxed by a learned potential and then loosely by DFT, which in a few left the potential's cell as it was.", "In our tests the cohesive energies of 22 transition metals missed by 0.4 eV per atom on average, and a compound carries its elements' errors in proportion.", "The states at the Fermi level are averaged over about 0.1 eV.", "A label such as Co1 counts that element's sites, in the structure's order.", "The formation energy is relative to bcc V, antiferromagnetic δ-Mn (lower in r²SCAN than its usual form) and ferromagnetic fcc Co (lower in r²SCAN than its usual form).", "Our list of phases has no other structure of this formula, so none was compared.", "r²SCAN puts the magnetic metals Cr, Fe and Co too low in energy beside many of their compounds, so one that has been made can seem unstable, most of all where that element is among its competing phases. In our tests, the formation energies of CoSb, Co₂P, Zr₂Co, HfCo₂, FeGe, FeSi and Cr₃Si lay about 0.1 to 0.2 eV per atom above measured ones, but those of Pt's alloys with Cr or Fe (CrPt₃, FePt, FePt₃ and Fe₃Pt) lay about as far below.", "r²SCAN can give a metal moments that are too large, or that the real one lacks, and can choose the wrong order."], "values": {"formation_energy_eV_per_atom": -0.006, "energy_above_hull_meV_per_atom": 91, "cohesive_energy_eV_per_atom": 4.6, "band_gap_eV": 0.0, "states_at_fermi_level_per_eV_per_atom": 0.85, "unenhanced_sommerfeld_coefficient_mJ_per_K2_per_mol_of_atoms": 2.01, "density_g_per_cm3": 8.49, "volume_Å3_per_atom": 11.2, "magnetic_order": "ferrimagnetic", "kind_of_order_is_decided_in_this_method": true, "net_moment_μB_per_formula_unit": 13.27, "dimensions_of_bonding": 3, "is_polar": false, "nearest_neighbours_Å": {"V–Co": 2.48, "Co–Co": 2.49, "Mn–Co": 2.5}, "neighbours": {"V": "12 Co (4 at 2.48 and 8 at 2.50 Å) [cuboctahedron]", "Mn": "12 Co (4 at 2.50 and 8 at 2.56 Å) [cuboctahedron]", "Co1": "4 Mn at 2.50 Å and 8 Co at 2.56 Å [cuboctahedron]", "Co2": "8 Co (4 at 2.49 and 4 at 2.50 Å) and 4 V at 2.50 Å [cuboctahedron]", "Co3": "8 Co (4 at 2.49 and 4 at 2.50 Å) and 4 V at 2.50 Å [cuboctahedron]", "Co4": "2 V at 2.48 Å, 8 Co (6 at 2.50 and 2 at 2.56 Å) and 2 Mn at 2.56 Å [cuboctahedron]"}, "shortest_distances_of_other_pairs_Å": {"V–V": 3.53, "Mn–Mn": 3.54, "V–Mn": 3.59}, "lowest_mixture_of_other_formulas": [{"formula": "Co", "share_of_atoms": 0.5}, {"formula": "VMnCo2", "space_group": "Fm-3m", "share_of_atoms": 0.333, "formation_energy_eV_per_atom": -0.212, "structure_is_from": "our own calculations"}, {"formula": "VCo", "space_group": "Pm-3m", "share_of_atoms": 0.167, "formation_energy_eV_per_atom": -0.155, "structure_is_from": "the Materials Project"}], "energy_above_that_mixture_meV_per_atom": 91}, "structure": {"cell": {"a": 3.542, "c": 10.718}, "sites": [["V", "2g", 0, 0, 0.3353], ["Mn", "1a", 0, 0, 0], ["Co", "1c", 0.5, 0.5, 0], ["Co", "2e", 0, 0.5, 0.5], ["Co", "2h", 0.5, 0.5, 0.3372], ["Co", "4i", 0, 0.5, 0.1727]], "relaxed_in": "r²SCAN", "before_relaxation": {"source": "a calculated one from the Alexandria database", "space_group": "P4/mmm", "cell": {"a": 3.528, "c": 10.576}, "sites": [["V", "2g", 0, 0, 0.334], ["Mn", "1a", 0, 0, 0], ["Co", "1c", 0.5, 0.5, 0], ["Co", "2e", 0, 0.5, 0.5], ["Co", "2h", 0.5, 0.5, 0.3325], ["Co", "4i", 0, 0.5, 0.1647]]}}, "run_times": {"relaxation_and_ground_state": ["The learned potential PET-OMat, first guess at the structure, which DFT may not use (12 atoms): 9 s on 4 vCPUs (Intel Xeon).", "r²SCAN single point, 2 runs (12 atoms, spin-polarised): 52 s (324 k-points, light settings) and 56 s (100 k-points) on 4 vCPUs.", "r²SCAN relaxation, 2 runs (spin-polarised): 21 s (12 atoms, 288 k-points, 7 steps) and 55 s (24 atoms, 144 k-points, 8 steps) on 16 vCPUs.", "r²SCAN single point, 50 runs (12 atoms, spin-polarised, light settings): from 18 s to 5.3 min (both of those: 324 k-points) on 4 vCPUs, summing to 53 min.", "r²SCAN single point, 16 runs (spin-polarised): from 15 s to 75 s (both of those: 24 atoms, 200 k-points, light settings) on 16 vCPUs, summing to 8.3 min.", "r²SCAN single point with band energies (12 atoms, 726 k-points, bands at 175 k-points, spin-polarised): 31 s on 16 vCPUs (AMD EPYC).", "Together these used 6.4 vCPU-hours."]}}